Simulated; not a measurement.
{"formula": "Ga3O3N", "space_group": "P-6", "property": "refractive index and optical absorption", "method": {"name": "r²SCAN by independent particles, moved to HSE06's gap, without excitons, local fields, phonons or spin–orbit coupling", "program": "dft", "known_error": "In our tests on 54 crystals with direct gaps over 1.2 eV, it missed the refractive index measured below the gap by 3% on average, while Abbe numbers were about a quarter too high, and absorption near the edge was often only half the measured."}, "notes": ["The onsets share the error of HSE06's gap. In our tests on 31 oxides and halides of Zn, Cd, Ga, In, Ge, Sn or Sb, HSE06's gap was nearly always narrower than the measured one, by 0.55 eV on average.", "The remaining notes are on the crystal's structure and ground state.", "The gap in r²SCAN is typically 20 to 30% too narrow, by our tests."], "caution": "The crystal's structure or ground state is in some doubt; see the notes after the results.", "structure": {"cell": {"a": 8.145, "c": 6.294}, "sites": [["Ga", "3j", 0.2621, 0.0998, 0], ["Ga", "3k", 0.2551, 0.0966, 0.5], ["Ga", "6l", 0.0709, 0.5721, 0.244], ["O", "1a", 0, 0, 0], ["O", "2h", "1/3", "2/3", 0.2698], ["O", "3k", 0.3784, 0.3653, 0.5], ["O", "6l", 0.3347, 0.027, 0.253], ["N", "1b", 0, 0, 0.5], ["N", "3j", 0.0036, 0.6452, 0]], "relaxed_in": "r²SCAN", "starting_structure": "a calculated one from the Alexandria database"}, "values": {"refractive_index_at_long_wavelengths": 1.86, "electronic_permittivity": 3.46, "refractive_index_at_589_nm": 1.91, "refractive_index_at_589_nm_by_polarisation": {"across c": 1.9, "along c": 1.93}, "birefringence_at_long_wavelengths": 0.023, "birefringence_at_589_nm": 0.026, "abbe_number": null, "onset_of_direct_absorption_at_1_per_μm_eV": 3.07, "onset_above_band_gap_eV": 0.4, "onset_of_direct_absorption_at_10_per_μm_eV": 4.73, "direct_absorption_at_589_nm_per_μm": 0, "efficiency_of_an_ideal_solar_cell_0.5_μm_thick_by_direct_absorption_percent": 5.3}, "ground_state": {"method": "r²SCAN", "program": "dft", "energy_above_hull_meV_per_atom": 72, "magnetic_order": "none"}, "notes_on_the_results": {"notes": ["Every transition is moved up by 1.00 eV, which makes the least direct gap 2.67 eV, as in HSE06. That is also its band gap.", "The transition across r²SCAN's least direct gap, at Γ, is weak: its Kane energy 2|p|²/m is 0.41 eV, as a mean over polarisations (0.00 across c and 1.2 along c). The first transition at that point whose mean Kane energy is 1 eV or more lies 0.40 eV higher.", "Direct absorption that is under 1 per μm, but can still matter in a thick piece, begins at the least direct gap of 2.67 eV.", "Some polarisation reaches 1 per μm at 2.72 eV, and at 3.10 eV all of them do, a spread of 0.38 eV. By axis, it is first reached at 3.10 eV across c and 2.72 eV along c.", "Up to 10 eV, the mean ε₂, smoothed by 0.1 eV, has a peak of 3.0 at 9.1 eV.", "The mean index rises by 0.0444 from 656 to 486 nm, for an Abbe number of 20.5, which doesn't count, since the crystal absorbs at or near those wavelengths.", "Sunlight (AM1.5G) offers 4.3 mA/cm² above the band gap of 2.67 eV, of which a film 500 nm thick on a mirror, with no reflection at its front, absorbs 2.4. With only the radiative loss of a perfect absorber with that gap, a film's efficiency would be 5.3%.", "The remaining notes are on the crystal's structure and ground state.", "Another structure of this formula, one from the Materials Project in space group R-3m, lies 23 meV per atom below the crystal."]}, "run_times": {"this_property": ["HSE06 single point with band energies (28 atoms, 36 k-points, bands at 2 k-points): 57 s on 16 vCPUs (AMD EPYC).", "r²SCAN single point with independent-particle optics (28 atoms, 80 k-points, 204 bands, k·p interpolation between the k-points): 2.2 min on 4 vCPUs (Intel Xeon).", "r²SCAN single point with independent-particle optics (28 atoms, 80 k-points, 1 k-point for the optics, 39 empty bands): 46 s on 4 vCPUs (AMD EPYC).", "Together these used 27 vCPU-minutes."]}}